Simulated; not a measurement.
{"formula": "ZrZn2Ga3", "space_group": "Cmmm", "property": "electric field gradients and quadrupole couplings", "method": {"name": "r²SCAN", "program": "dft", "known_error": "In our tests on 74 crystals, 83 quadrupole couplings of various elements lay typically 10% from the measured ones, and within 25% four times in five, though small ones can be far off."}, "notes": ["The gradients are for atoms at rest. Vzz is the tensor's principal value of largest size. A coupling is the size of eQVzz/h, for the isotope's tabulated quadrupole moment Q (Stone, IAEA, INDC(NDS)-0833, 2021). A site's number counts its element's sites in the structure's order."], "caution": "Some of these results are doubtful; see the notes after them.", "structure": {"cell": {"a": 4.001, "b": 12.231, "c": 3.976}, "sites": [["Zr", "2a", 0, 0, 0], ["Zn", "4i", 0, 0.3243, 0], ["Ga", "2c", 0.5, 0, 0.5], ["Ga", "4j", 0, 0.172, 0.5]], "relaxed_in": "r²SCAN", "starting_structure": "a calculated one from the Alexandria database"}, "values": {"sites": {"Zr": {"Vzz_1e21_V_per_m2": 1.02, "asymmetry": 0.21, "isotope": "91Zr", "quadrupole_coupling_size_MHz": 4.34, "highest_NQR_line_MHz": 1.29}, "Zn": {"Vzz_1e21_V_per_m2": -1.32, "asymmetry": 0.82, "isotope": "67Zn", "quadrupole_coupling_size_MHz": 3.89, "highest_NQR_line_MHz": 1.06}, "Ga1": {"Vzz_1e21_V_per_m2": 11.5, "asymmetry": 0.18, "Vzz_axis": "along b", "isotope": "69Ga", "quadrupole_coupling_size_MHz": 47.7, "highest_NQR_line_MHz": 24.0}, "Ga2": {"Vzz_1e21_V_per_m2": 4.74, "asymmetry": 0.34, "Vzz_axis": "along a", "isotope": "69Ga", "quadrupole_coupling_size_MHz": 19.6, "highest_NQR_line_MHz": 9.97}}}, "ground_state": {"method": "r²SCAN", "program": "dft", "energy_above_hull_meV_per_atom": 64, "magnetic_order": "none"}, "notes_on_the_results": {"notes": ["By Löwdin's projections, Ga1's p orbital along the axis of Vzz holds 0.62 electrons, and the two across it 0.84 each on average; Ga2's p orbital along the axis of Vzz holds 0.79 electrons, and the two across it 0.94 each on average. These counts move charge from anions to cations, so they compare only between sites with like neighbours, and to about 0.03 electron. In our tests such counts followed large changes of a gradient, but not always those of about 10%.", "At Zr and Zn, a coarser mesh of k-points may change the gradient by up to a quarter, or by 0.04 × 10²¹ V/m² where it is small.", "Where the asymmetry is near 1, Vzz's sign and axis say little."]}, "run_times": {"this_property": ["r²SCAN single point with electric field gradients (6 atoms, 4,200 k-points): 15 s on 16 vCPUs (AMD EPYC).", "r²SCAN single point with electric field gradients (6 atoms, 1,920 k-points): 29 s on 4 vCPUs (AMD EPYC).", "r²SCAN single point (6 atoms, 972 k-points): 27 s on 4 vCPUs (AMD EPYC).", "Together these used 7.7 vCPU-minutes."]}}